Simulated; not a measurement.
{"series": "The resistance of the (50-51) twin boundary in WC type conductors", "what_changes": "the conductor, and with it any crystal structure and the boundary's lowest form, such as which element lies on its plane", "about": "These values are gathered from the members' own records, and the series may have further members that aren't given here. A pair of members is compared in the methods that have both. The methods disagree on it if two put it in opposite orders, each by more than any stated margin, and it's otherwise too close to tell if one is within that margin. Signs are counted likewise. A percentage is null where the mean size is within the margin. Agreement between methods doesn't show that they're right.", "quantities": [{"quantity": "the specific resistance at 300 K, in fΩ m²", "methods_and_checks": ["Landauer transmission from plane-wave DFT, in r²SCAN, PBEsol and LAK (the meta-GGA of Lebeda, Aschebrock and Kümmel), across one flat, ordered boundary that r²SCAN relaxed from potentials' proposals. The resistance leaves out the perfect crystals' ballistic one. We found no usable measurement of the resistance of a boundary or fault in such a compound. On elemental metals' clean boundaries this method missed its lab check, as in earlier studies, since real polycrystals resisted up to several times as much."], "members": [{"member": "MoP (WC type)", "note": "Few or none of the search's random starts led straight to this form, so a lower one may well exist. In the transmission's longer slab r²SCAN leaves a force of 0.12 eV/Å on a relaxed atom.", "r²SCAN": 2.31, "PBEsol": 2.14, "LAK": 2.48}, {"member": "TaN (WC type)", "note": "Few or none of the search's random starts led straight to this form, so a lower one may well exist. In r²SCAN, PBEsol and LAK: a crystal has few channels. In the transmission's longer slab r²SCAN leaves a force of 0.15 eV/Å on a relaxed atom.", "r²SCAN": 90.2, "PBEsol": 80.7, "LAK": 94.4}], "agreement": {"margin": 0.02, "all methods": {"on_each_member's_sign": {"agree": 2, "disagree": 0}, "on_each_pair's_order": {"agree": 1, "disagree": 0}}, "PBEsol against r²SCAN": {"on_each_member's_sign": {"agree": 2, "disagree": 0}, "on_each_pair's_order": {"agree": 1, "disagree": 0}, "mean_difference": -4.83, "mean_absolute_difference_as_percent_of_the_mean_size": 10.5, "mean_absolute_difference_in_changes_between_members_as_percent_of_their_mean_size": 10.6}, "LAK against r²SCAN": {"on_each_member's_sign": {"agree": 2, "disagree": 0}, "on_each_pair's_order": {"agree": 1, "disagree": 0}, "mean_difference": 2.19, "mean_absolute_difference_as_percent_of_the_mean_size": 4.7, "mean_absolute_difference_in_changes_between_members_as_percent_of_their_mean_size": 4.6}}}]}